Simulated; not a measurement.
{"formula": "Li3LuAs2", "space_group": "P-3m1", "property": "orbital make-up of the electronic states", "method": {"name": "r²SCAN, with Löwdin's projections of the states", "program": "our DFT code", "known_error": "In our tests on 61 crystals, our DFT code and VASP agreed within 0.05 eV on a centre and 1 point on a share nine times in ten, but another choice of orbitals often changes a share by 10 to 60% of itself, and typically moves a centre by 0.1 eV, or by 0.3 for an early metal's d and 0.7 for a metal's p."}, "notes": ["Our DFT code projects the states on free atoms' orbitals, made orthogonal by Löwdin's method, and our own script averages over energy, so counts and shares are approximate.", "A shell's centre is the mean energy of the middle 80% of its filled states, over all its element's atoms, and its marks are the means around their 10% and 90% points. Its count includes its share of the bonds, so a formally empty shell has one too.", "Energies are from the valence-band top, and states are counted down to −12 eV, or −17 for Lu 5d, As 4s and As 4p. A shell may have gaps between its marks, so its centre is a mean and needn't be a level. Weight in a distant band can pull a mark far out, and the centre too.", "The shares of the highest filled and the lowest empty state are means over any states that are degenerate with them. Those within 0.3 eV can differ, since a flatter band nearby can outweigh that state.", "The rest of the states lies in shells that aren't named, such as most elements' outer s, or in no orbital, as between the atoms. Most metals' empty p shells aren't projected on, so their neighbours' counts and shares take in part of that weight.", "The d shell of Lu is wide enough to take in part of the neighbours' states, so its weight in the filled states can be too high.", "r²SCAN puts Lu's filled 4f levels too high, so their centre is too shallow.", "These states are calculated without spin–orbit coupling, which would split Lu 4f."], "caution": "The crystal's structure or ground state is in some doubt; see the notes after the results.", "values": {"filled_shells": {"Lu 5d": {"electrons_per_atom": 2.0, "centre_eV": null, "lower_mark_eV": null, "upper_mark_eV": -1.6}, "Lu 4f": {"electrons_per_atom": 14.0, "centre_eV": -5.44, "lower_mark_eV": -5.5, "upper_mark_eV": -5.4}, "As 4s": {"electrons_per_atom": 1.6, "centre_eV": -10.77, "lower_mark_eV": -11.2, "upper_mark_eV": -9.4}, "As 4p": {"electrons_per_atom": 4.5, "centre_eV": -2.68, "lower_mark_eV": -4.2, "upper_mark_eV": -1.3}}, "shares_within_0.3_eV_of_the_valence_band_top_percent": {"As 4p": 93, "Lu 5d": 3, "Lu 4f": 1, "As 4s": 1, "the rest": 3}, "shares_within_0.3_eV_of_the_conduction_band_bottom_percent": {"Lu 5d": 76, "As 4p": 8, "the rest": 15}, "shares_of_the_highest_filled_state_percent": {"As 4p": 96, "Lu 4f": 1, "the rest": 3}, "shares_of_the_lowest_empty_state_percent": {"Lu 5d": 81, "As 4p": 4, "the rest": 14}}, "structure": {"cell": {"a": 4.176, "c": 6.671}, "sites": [["Li", "1a", 0, 0, 0], ["Li", "2d", "1/3", "2/3", 0.1497], ["Lu", "1b", 0, 0, 0.5], ["As", "2d", "1/3", "2/3", 0.7464]], "relaxed_in": "r²SCAN", "starting_structure": "a calculated one, made by putting other elements into a structure from the Materials Project or the Crystallography Open Database and relaxing it with the learned potential PET-OMat"}, "ground_state": {"method": "r²SCAN", "program": "our DFT code", "energy_above_hull_meV_per_atom": 4, "magnetic_order": "none"}, "notes_on_the_results": {"notes": ["Part of Lu 5d lies far down, among the s bands, which pull its lower mark down to −10.4 eV, and can pull its centre too, which comes out at −3.50 eV, so neither is given as a value.", "The remaining notes are on the crystal's structure and ground state.", "In r²SCAN, a gap as narrow as this crystal's is often half the real one, or less."]}, "run_times": {"this_property": ["Our DFT code, r²SCAN single point with density of states (6 atoms, 320 k-points, 2,025-point k-mesh for the density of states): 33 s on 4 vCPUs (Intel Xeon)."]}}